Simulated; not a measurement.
{"formula": "InGa3N4", "space_group": "P3m1", "property": "large polarons", "method": {"name": "r²SCAN, by Fröhlich's model and Feynman's solution of it, from the band masses, the Born charges and the vibrations at Γ", "program": "dft", "known_error": "In our tests on six simple semiconductors and halides, the electrons' coupling lay within 20% of the value that follows from measurements in five (listed by Devreese, arXiv:cond-mat/0004497) and was half of it in CuCl (whose measured phonon we took from memory), and holes, edges of d or f bands and compounds of Pb, Bi or Po weren't tested."}, "notes": ["Spin–orbit coupling is left out. Where an edge is made of the levels of In, other than s levels, it can change that carrier's mass severalfold, and the other values change with the mass.", "Masses are in electron masses, at the polar phonons' energy from each band edge, and α is the Fröhlich coupling. The model leaves out short-range forces, which can trap a carrier whatever its α."], "caution": "Some of these results are doubtful; see the notes after them.", "values": {"electron_frohlich_coupling": 0.349, "electron_polaron_binding_meV": 29, "electron_polaron_mass_m_e": 0.15, "hole_frohlich_coupling": 1.12, "hole_polaron_binding_meV": 95, "hole_polaron_mass_m_e": 2.2, "mean_longitudinal_polar_phonon_meV": 84}, "structure": {"cell": {"a": 3.267, "c": 10.718}, "sites": [["In", "1a", 0, 0, 0], ["Ga", "1a", 0, 0, 0.4997], ["Ga", "1b", "1/3", "2/3", 0.2605], ["Ga", "1b", "1/3", "2/3", 0.7387], ["N", "1a", 0, 0, 0.2031], ["N", "1a", 0, 0, 0.6814], ["N", "1b", "1/3", "2/3", 0.4422], ["N", "1b", "1/3", "2/3", 0.9181]], "relaxed_in": "r²SCAN", "starting_structure": "a calculated one from the Alexandria database"}, "ground_state": {"method": "r²SCAN", "program": "dft", "energy_above_hull_meV_per_atom": 64, "magnetic_order": "none"}, "notes_on_the_results": {"notes": ["ε∞ is 6.13 and ε₀ is 10.9, and 1/ε∞ − 1/ε₀, as a mean over directions, is 0.0717. The longitudinal polar modes that screen most lie at about 84 meV.", "Electrons, at Γ: the conductivity mass is 0.14, and α uses ⟨√m⟩² = 0.14. Summed over the polar modes, α is 0.35, and with a mean phonon of 84 meV the length √(ħ/2mω) is 17.8 Å. The polaron is bound by 29.3 meV, and its mass is 0.15.", "Holes, at Γ: the conductivity mass is 1.7, and α uses ⟨√m⟩² = 1.5, over 2 bands. Summed over the polar modes, α is 1.12, and with a mean phonon of 84 meV the length √(ħ/2mω) is 5.5 Å. That is only a few atomic spacings, so the model's values are rough. The polaron is bound by 95.2 meV, and its mass is 2.2. With the band's anisotropy, the coupling is taken to add to the polaron's mass as α = 1.56 would in a round band. By direction and band, the masses run from about 0.19 to 17 or more, so one mass stands for them only roughly.", "With so narrow a calculated gap, ε∞ and a light band's mass can be far off, and the polarons' values with them.", "The remaining notes are on the crystal's structure and ground state.", "At its size, the gap in r²SCAN is typically 20 to 40% too narrow, by our tests, and can be under half the real one."]}, "run_times": {"this_property": ["r²SCAN DFPT Γ-point phonons, permittivity and Born charges with their ground state (8 atoms, 225 k-points, 972-point k-mesh for the density and further k-points of its own for the field's response): 68 s on 16 vCPUs (AMD EPYC).", "r²SCAN single point with band energies (8 atoms, 144 k-points, bands at 56 k-points): 10 s on 4 vCPUs (AMD EPYC).", "Together these used 19 vCPU-minutes."]}}